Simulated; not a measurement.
{"formula": "RuPdAl2", "space_group": "P4/mmm", "property": "surface energy and work function", "of": {"face": "(0 0 1)", "termination": "half a plane of Pd, with Al at 1.58 Å beneath it as cut"}, "method": {"name": "r²SCAN on a slab", "program": "dft", "known_error": "In our r²SCAN tests, work functions were 0.2 eV too low on average and up to 0.7 (37 faces of 16 crystals), and five elements' mean surface energies within 21% of measurement; compounds' are untested."}, "notes": ["The surface stress is rough: in our test on one face of a metal, it went from 0.8 to 1.9 N/m with the mesh and the thickness.", "The cut leaves half of one plane on each side, and a face that ends in a whole plane can have very different values.", "The cut breaks 43.4 Pd–Al (2.67 Å), 10.9 Pd–Pd (3.04 Å) and 10.9 Ru–Pd (2.96 Å) bonds per nm², for the two new faces together.", "The slab is bare and stoichiometric. A learned potential (PET-OMat) chose its cut and starting positions, from which r²SCAN relaxed it. A reconstruction may have been missed, and no other thickness was tried."], "values": {"surface_energy_J_per_m2": 2.1, "work_function_eV": 3.78, "tensile_surface_stress_averaged_over_directions_N_per_m": 1.4, "outer_atoms_move_out_from_slab_middle_A": {"Pd": -0.18}}, "structure": {"cell": {"a": 3.036, "c": 5.927}, "sites": [["Ru", "1a", 0, 0, 0], ["Pd", "1b", 0, 0, 0.5], ["Al", "2h", 0.5, 0.5, 0.2329]], "relaxed_in": "r²SCAN", "starting_structure": "a calculated one from the Alexandria database", "slab": {"atoms": 24, "thickness_A": 17.8, "surface_cell": {"a": 3.04, "b": 6.07, "gamma": 90.0}}}, "ground_state": {"method": "r²SCAN", "program": "dft", "energy_above_hull_meV_per_atom": 0, "magnetic_order": "none"}, "notes_on_the_results": {"notes": ["Another cut of this face gives 2.02 J/m², as the mean of its two sides."]}, "run_times": {"this_property": ["The learned potential PET-OMat, first guess at the structure, which DFT may not use (4 atoms): 10 s on 4 vCPUs (AMD EPYC).", "The learned potential PET-OMat, screening and relaxations of candidate slabs, 3 runs (at most 112 atoms): from 21 s (1 face) to 1.7 min (14 faces) on 16 vCPUs, summing to 2.5 min.", "r²SCAN relaxation in a fixed cell, 6 runs (cell with vacuum): from 13 s (12 atoms, 144 k-points, 4 steps) to 33 s (40 atoms, 42 k-points, 5 steps) on 16 vCPUs, summing to 2.3 min.", "r²SCAN single point, 4 runs: from 9 s (4 atoms, 3,564 k-points) to 24 s (12 atoms, 324 k-points, cell with vacuum) on 4 vCPUs (AMD EPYC), summing to 71 s.", "r²SCAN single point, 7 runs: from 9 s (8 atoms, 1,980 k-points) to 39 s (24 atoms, 162 k-points, cell with vacuum) on 16 vCPUs, summing to 2.7 min.", "Together these used 2.1 vCPU-hours.", "These runs were for 6 cuts of its faces together."]}}